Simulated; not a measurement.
{"formula": "SrMnO3", "space_group": "P6_3/mmc", "property": "electric field gradients and quadrupole couplings", "method": {"name": "r²SCAN+U (U = 1.7 eV on Mn)", "program": "dft", "known_error": "In our tests on 74 crystals, none a known magnet or with a U, 83 quadrupole couplings lay typically 10% from the measured ones, but small ones can be far off, and in four salts with nearly degenerate d orbitals Fe's Mössbauer splittings were mostly 1.6 to 3 times too large."}, "notes": ["The gradients are for atoms at rest. Vzz is the tensor's principal value of largest size. A coupling is the size of eQVzz/h, for the isotope's tabulated quadrupole moment Q (Stone, IAEA, INDC(NDS)-0833, 2021). A site's number counts its element's sites in the structure's order.", "The gradients are those of the magnetic state, whose order, uneven filling of the orbitals or slight distortion can give a site a gradient or an asymmetry that the structure's symmetry forbids. Where it makes a site's atoms differ, the largest is given. An NQR line leaves out the hyperfine field of that order, which would split it.", "The remaining notes are on the crystal's structure and ground state.", "In our tests on oxides, the gap in r²SCAN with a U missed measured ones by 0.5 eV on average, and was about as often too wide as too narrow.", "r²SCAN+U can choose the wrong magnetic order, or give one to a crystal that really has none."], "structure": {"cell": {"a": 5.448, "c": 9.077}, "sites": [["Sr", "2a", 0, 0, 0], ["Sr", "2c", "1/3", "2/3", 0.25], ["Mn", "4f", "1/3", "2/3", 0.6131], ["O", "6g", 0.5, 0, 0], ["O", "6h", 0.8189, 0.6378, 0.25]], "relaxed_in": "r²SCAN+U (U = 1.7 eV on Mn)", "starting_structure": "a measured one from the Crystallography Open Database"}, "values": {"sites": {"Sr1": {"Vzz_1e21_V_per_m2": 4.61, "asymmetry": 0.0, "isotope": "87Sr", "quadrupole_coupling_size_MHz": 34.0, "highest_NQR_line_MHz": 5.66}, "Sr2": {"Vzz_1e21_V_per_m2": 1.42, "asymmetry": 0.0, "isotope": "87Sr", "quadrupole_coupling_size_MHz": 10.5, "highest_NQR_line_MHz": 1.75}, "Mn": {"Vzz_1e21_V_per_m2": -0.63, "asymmetry": 0.0, "Vzz_axis": "along c", "isotope": "55Mn", "quadrupole_coupling_size_MHz": 5.04, "highest_NQR_line_MHz": 1.51}, "O1": {"Vzz_1e21_V_per_m2": 9.39, "asymmetry": 0.14, "isotope": "17O", "quadrupole_coupling_size_MHz": 5.81, "highest_NQR_line_MHz": 1.74}, "O2": {"Vzz_1e21_V_per_m2": -8.88, "asymmetry": 0.05, "isotope": "17O", "quadrupole_coupling_size_MHz": 5.5, "highest_NQR_line_MHz": 1.65}}}, "ground_state": {"method": "r²SCAN+U", "program": "dft", "energy_above_hull_meV_per_atom": 0, "magnetic_order": "antiferromagnetic"}, "notes_on_the_results": {"notes": ["By Löwdin's projections, Mn's d orbitals hold 5.03 electrons, and dxy + dx²−y² − (dxz + dyz)/2 − dz² is −0.01, with z along the axis of Vzz. These counts move charge from anions to cations, so they compare only between sites with like neighbours, and to about 0.03 electron. A positive imbalance makes Vzz more positive, but uneven p orbitals, which aren't counted, often outweigh it."]}, "run_times": {"this_property": ["r²SCAN+U single point with electric field gradients (20 atoms, 196 k-points, spin-polarised): 42 s on 4 vCPUs (AMD EPYC).", "r²SCAN+U single point (20 atoms, 196 k-points, spin-polarised): 59 s on 4 vCPUs (AMD EPYC).", "Together these used 6.7 vCPU-minutes."]}}